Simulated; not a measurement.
{"formula": "MnGa2O4", "space_group": "Imma", "property": "magnetocrystalline anisotropy and orbital moments", "method": {"name": "r²SCAN with spin–orbit coupling, by second variation with a local stand-in for r²SCAN's exchange–correlation kernel in the spins' response", "program": "dft", "known_error": "On insulators with first-row d³ or high-spin d⁵ ions in our tests, it missed the measured anisotropy by up to 0.35 meV per magnetic atom."}, "notes": ["The finest k-mesh has 1,440 points, with 166 empty bands and a smearing of 0.1 eV.", "An element's sites are numbered as they come in the structure.", "The remaining notes are on the crystal's structure and ground state.", "In our tests on oxides of divalent Mn or Ni, the gap in r²SCAN with a U was mostly too narrow, by up to 1.8 eV.", "r²SCAN+U can choose the wrong magnetic order, or give one to a crystal that really has none."], "caution": "Some of these results are doubtful; see the notes after them.", "values": {"anisotropy_constant_MJ_per_m3": null}, "structure": {"cell": {"a": 5.843, "b": 6.056, "c": 8.453}, "sites": [["Mn", "4c", 0.25, 0.25, 0.25], ["Ga", "4a", 0, 0, 0], ["Ga", "4e", 0, 0.25, 0.638], ["O", "8h", 0, 0.0026, 0.7681], ["O", "8i", 0.2357, 0.25, 0.995]], "relaxed_in": "r²SCAN+U (U = 1.7 eV on Mn)", "starting_structure": "a guess, made by putting other elements into another crystal's structure, and relaxing or resizing it with learned potentials"}, "ground_state": {"method": "r²SCAN+U", "program": "dft", "energy_above_hull_meV_per_atom": 66, "magnetic_order": "antiferromagnetic"}, "notes_on_the_results": {"notes": ["None of the figures below is given as a value, since r²SCAN loses the gap that the crystal has in its ground state.", "Spin–orbit coupling is added to the collinear state by second variation. In r²SCAN the spin moments within atomic spheres are Mn ±4.12, O2 ±0.03 μB. This calculation leaves out the U, so its moments and gap differ from the ground state's.", "The easiest direction comes out as c. Spins along b cost 0.0200 meV per magnetic atom more, and along a, the hardest, 0.1710. The barrier between the first two is K = 0.043 MJ/m³, to within about 0.001 from the k-points and their smearing.", "Orbital moments within atomic spheres are all under 0.002 μB.", "In the calculated order, spins are opposed in all of the Mn–Mn pairs at 2.92 Å. The real crystal's pattern can be another.", "The remaining notes are on the crystal's structure and ground state.", "The crystal lies 66 meV per atom above another structure of this formula, one built by analogy with a form of CoGa₂O₄, in space group Fd-3m."]}, "run_times": {"this_property": ["r²SCAN single point with force-theorem magnetic anisotropy, 3 runs (28 atoms, spin-polarised): from 71 s (180 k-points) to 3.8 min (180 k-points, 1,440-point k-mesh for the non-self-consistent bands) on 16 vCPUs, summing to 6.3 min.", "pymatgen, Ewald sums of magnetic dipoles: 1 s on 4 vCPUs (AMD EPYC).", "Together these used 1.7 vCPU-hours."]}}